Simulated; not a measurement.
{"formula": "RbNbOCl4", "space_group": "C2", "property": "electric field gradients and quadrupole couplings", "method": {"name": "r²SCAN+rVV10", "program": "dft", "known_error": "In our tests on 74 crystals, 83 quadrupole couplings of various elements lay typically 10% from the measured ones, and within 25% four times in five, though small ones can be far off."}, "notes": ["The gradients are for atoms at rest. Vzz is the tensor's principal value of largest size. A coupling is the size of eQVzz/h, for the isotope's tabulated quadrupole moment Q (Stone, IAEA, INDC(NDS)-0833, 2021). A site's number counts its element's sites in the structure's order.", "The remaining notes are on the crystal's structure and ground state.", "The gap of a halide in r²SCAN+rVV10 is typically 25 to 35% too narrow, by our tests."], "caution": "Some of these results are doubtful; see the notes after them.", "values": {"sites": {"Rb": {"Vzz_1e21_V_per_m2": 1.85, "asymmetry": 1.0, "isotope": "87Rb", "quadrupole_coupling_size_MHz": 5.97, "highest_NQR_line_MHz": 3.44}, "Nb": {"Vzz_1e21_V_per_m2": -9.88, "asymmetry": 0.27, "isotope": "93Nb", "quadrupole_coupling_size_MHz": 76.5, "highest_NQR_line_MHz": 12.7}, "O": {"Vzz_1e21_V_per_m2": -1.64, "asymmetry": 0.4, "isotope": "17O", "quadrupole_coupling_size_MHz": 1.01, "highest_NQR_line_MHz": 0.295}, "Cl1": {"Vzz_1e21_V_per_m2": 8.36, "asymmetry": 0.43, "Vzz_axis": "towards a neighbouring Nb", "isotope": "35Cl", "quadrupole_coupling_size_MHz": 16.5, "highest_NQR_line_MHz": 8.51}, "Cl2": {"Vzz_1e21_V_per_m2": 8.9, "asymmetry": 0.35, "Vzz_axis": "towards a neighbouring Nb", "isotope": "35Cl", "quadrupole_coupling_size_MHz": 17.6, "highest_NQR_line_MHz": 8.97}}}, "structure": {"cell": {"a": 12.056, "b": 4.034, "c": 7.468, "beta": 109.17}, "sites": [["Rb", "2a", 0, 0, 0], ["Nb", "2b", 0, 0.5659, 0.5], ["O", "2b", 0, 1.0005, 0.5], ["Cl", "4c", 0.1424, 0.493, 0.3449], ["Cl", "4c", 0.1508, 0.4944, 0.802]], "relaxed_in": "r²SCAN+rVV10", "starting_structure": "a calculated one, made by putting other elements into a structure from the Materials Project or the Crystallography Open Database and relaxing it with the learned potential PET-OMat"}, "ground_state": {"method": "r²SCAN+rVV10", "program": "dft", "energy_above_hull_meV_per_atom": 2, "magnetic_order": "none"}, "notes_on_the_results": {"notes": ["By Löwdin's projections, Cl1's p orbital along the axis of Vzz holds 1.71 electrons, and the two across it 1.86 each on average; Cl2's p orbital along the axis of Vzz holds 1.71 electrons, and the two across it 1.87 each on average. These counts move charge from anions to cations, so they compare only between sites with like neighbours, and to about 0.03 electron. In our tests an imbalance of under 0.2 electron followed the gradient poorly.", "Where the asymmetry is near 1, Vzz's sign and axis say little.", "The remaining notes are on the crystal's structure and ground state.", "The crystal's strongest bonds, judged by their lengths, formed layers before its relaxation, and now form a three-dimensional network."]}, "run_times": {"this_property": ["r²SCAN+rVV10 single point with electric field gradients (7 atoms, 240 k-points): 50 s on 4 vCPUs (Intel Xeon).", "r²SCAN+rVV10 single point (7 atoms, 240 k-points): 20 s on 4 vCPUs (AMD EPYC).", "Together these used 4.7 vCPU-minutes."]}}